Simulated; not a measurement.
{"formula": "CsErGeTe3", "space_group": "P2_1/m", "property": "effective masses", "method": {"name": "r²SCAN+rVV10 without spin–orbit coupling or phonons, as the bare bands' conductivity masses, averaged over each edge's carriers at 300 K", "program": "Our DFT code and BoltzTraP2 26.3.1", "known_error": "We have no test with 4f electrons in the core, and in our tests against HSE06 with spin–orbit coupling, r²SCAN's mean masses were 8% off for the electrons of 12 semiconductors and 13% off for the holes of nine, which were mostly too light."}, "notes": ["A carrier's mass is the harmonic mean over directions.", "The distance to the next band is the least at one k-point, among the states within 0.1 eV of the edge.", "Spin–orbit coupling on its heavy atoms can change the masses markedly.", "Real 4f levels, which are left out, can lie within the gap, and then take the place of a band edge.", "Coordinates of k are in the reciprocal axes of the conventional cell.", "The remaining notes are on the crystal's structure and ground state.", "Er is calculated as trivalent, with its 4f electrons held in the core, so their moment and levels are left out. Its PAW file is pslibrary's, regenerated with an added f projector that was set by agreement with VASP.", "Without spin–orbit coupling, a narrow gap in r²SCAN+rVV10 of a compound of Sb, Te, Hg or Tl can be too wide as well as too narrow.", "With spin–orbit coupling a gap in r²SCAN+rVV10 is usually too narrow, so it needn't be nearer the real one than the gap without.", "The ground state's values with spin–orbit coupling are our DFT code's without it, plus the changes that VASP finds in r²SCAN, since our DFT code can't add it with our PAW files that hold 4f electrons in the core."], "caution": "The crystal's structure or ground state is in some doubt; see the notes after the results.", "values": {"electron_mass_mₑ": 0.35, "electron_masses_by_direction_mₑ": {"along b": 0.13, "at 6° from the normal to the bc plane": 1.8, "at 6° from c": 6.0}, "electron_density_of_states_mass_mₑ": 0.98, "effective_density_of_conduction_states_at_300_K_per_cm3": 2.4e+19, "conduction_bottom_at": "zone-boundary point k = (0, 0, 0.5)", "distance_to_the_next_conduction_band_eV": 0.7, "hole_mass_mₑ": 0.97, "hole_masses_by_direction_mₑ": {"along b": 0.44, "along [101]": 1.3, "at 14° from [10−1]": 17}, "hole_density_of_states_mass_mₑ": 3.2, "effective_density_of_valence_states_at_300_K_per_cm3": 1.4e+20, "valence_top_at": "near k = (0, 0.09, 0)", "distance_to_the_next_valence_band_eV": 0.0}, "structure": {"cell": {"a": 9.591, "b": 4.26, "c": 12.087, "beta": 113.64}, "sites": [["Cs", "2e", 0.2288, 0.25, 0.2786], ["Er", "2e", 0.6279, 0.25, 0.1579], ["Ge", "2e", 0.1176, 0.25, 0.5511], ["Te", "2e", 0.1232, 0.25, 0.7732], ["Te", "2e", 0.6145, 0.25, 0.9043], ["Te", "2e", 0.6762, 0.25, 0.4256]], "relaxed_in": "r²SCAN+rVV10", "starting_structure": "a calculated one from the Alexandria database"}, "ground_state": {"method": "r²SCAN+rVV10", "program": "our DFT code", "energy_above_hull_meV_per_atom": 6, "magnetic_order_without_4f_moments": "none"}, "notes_on_the_results": {"notes": ["The remaining notes are on the crystal's structure and ground state.", "The ground state's band edges weren't searched for again with spin–orbit coupling, so its gap with that may be too wide."]}, "run_times": {"this_property": ["Our DFT code, r²SCAN+rVV10 single point with band energies, 6 runs (12 atoms, 60 k-points): from 16 s to 48 s (both of those: bands at 320 k-points) on 16 vCPUs, summing to 2.6 min.", "Our DFT code, r²SCAN+rVV10 single point with band energies (12 atoms, 60 k-points, bands at 1 k-point): 41 s on 4 vCPUs (Intel Xeon).", "BoltzTraP2, band interpolation and Boltzmann transport (12 atoms, 4 bands, 678 irreducible k-points): 13 s on 4 vCPUs (AMD EPYC).", "Together these used 45 vCPU-minutes."]}}